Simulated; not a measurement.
{"formula": "TiNiPtGa", "space_group": "I-4m2", "property": "magnetic moments under pressure", "method": {"name": "r²SCAN, from cells of slightly less and more volume with the shape and atoms relaxed, at 0 K", "program": "dft", "known_error": "In our tests of r²SCAN on three strongly magnetic metals, the net moment's fall with pressure was within 12% of the measured one in two of them, but three times too small in YFe₂, and in 29 crystals whose d ln m/d ln V was 1 or more, another meta-GGA found no magnetic order in half, and typically differed by a factor of two in the rest."}, "notes": ["The values leave out spin–orbit coupling.", "The remaining notes are on the crystal's structure and ground state.", "r²SCAN can give a metal moments that are too large, or that the real one lacks, and can choose the wrong order."], "values": {"log_moment_slope_with_log_volume": 0.36, "hydrostatic_bulk_modulus_GPa": 192}, "structure": {"cell": {"a": 3.955, "c": 7.087}, "sites": [["Ti", "2a", 0, 0, 0], ["Ni", "2c", 0, 0.5, 0.25], ["Pt", "2d", 0, 0.5, 0.75], ["Ga", "2b", 0, 0, 0.5]], "relaxed_in": "r²SCAN", "starting_structure": "a calculated one from the Alexandria database"}, "ground_state": {"method": "r²SCAN", "program": "dft", "energy_above_hull_meV_per_atom": 13, "magnetic_order": "ferromagnetic"}, "notes_on_the_results": {"notes": ["With 2% less and more volume (steps of 0.02 in ln V), and the shape and atoms relaxed, in the same magnetic order, the pressure changes by +4.01 and −3.66 GPa, which is a bulk modulus of 192 GPa. Each 1% of volume changes a by 0.37% and c by 0.25%.", "The integral of the spin density's size, which is 0.29 μB per atom, changes by −0.71% when squeezed and by +0.73% when stretched, so d ln m/d ln V is 0.36. The net moment changes by −0.003 and +0.003 μB per formula unit."]}, "run_times": {"this_property": ["r²SCAN relaxation in a fixed cell, 5 runs (4 atoms, 3,888 k-points, spin-polarised, 1 step): 13 to 17 s each on 16 vCPUs (AMD EPYC), summing to 75 s."]}}